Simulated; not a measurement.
{"formula": "K4P4O12·2H2O", "space_group": "P-1", "property": "spin–orbit splittings at the band edges", "method": {"name": "r²SCAN with spin–orbit coupling", "program": "dft", "known_error": "In our tests on 11 semiconductors with no atom heavier than tellurium, r²SCAN's split-off energies were typically 5% under the measured ones (in Carrier and Wei, arXiv:cond-mat/0403409), while its gaps are usually too narrow, and its spin splittings have had only one test against measurement (Sakano et al., arXiv:1205.3005)."}, "notes": ["The bands, and so the gap, were made self-consistent with spin–orbit coupling, with no atom moved.", "The crystal has an inversion, which with time reversal keeps every level twofold, so no band's spins are split.", "The remaining notes are on the crystal's structure and ground state.", "The gap in r²SCAN is typically 20 to 30% too narrow, by our tests."], "values": {"r²SCAN_gap_without_the_coupling_eV": 5.95, "r²SCAN_gap_with_the_coupling_eV": 5.95, "valence_top_at": "Γ", "conduction_bottom_at": "Γ", "valence_spin_splitting_meV": 0, "valence_spin_splitting_coefficient_α_eV_Å": 0, "conduction_spin_splitting_meV": 0, "conduction_spin_splitting_coefficient_α_eV_Å": 0}, "structure": {"cell": {"a": 8.131, "b": 8.205, "c": 11.18, "alpha": 82.37, "beta": 84.29, "gamma": 88.85}, "sites": [["K", "2i", 0.1137, 0.202, 0.0701], ["K", "2i", 0.2139, 0.3762, 0.4258], ["K", "2i", 0.253, 0.7939, 0.552], ["K", "2i", 0.3195, 0.7184, 0.0476], ["H", "2i", 0.236, 0.0133, 0.3196], ["H", "2i", 0.4036, 0.0544, 0.3579], ["H", "2i", 0.4313, 0.3818, 0.1663], ["H", "2i", 0.48, 0.2011, 0.1826], ["P", "2i", 0.0209, 0.7859, 0.2825], ["P", "2i", 0.1254, 0.504, 0.7965], ["P", "2i", 0.2827, 0.0441, 0.7857], ["P", "2i", 0.4419, 0.3605, 0.6979], ["O", "2i", 0.0236, 0.3311, 0.8153], ["O", "2i", 0.0242, 0.6385, 0.7373], ["O", "2i", 0.0509, 0.6879, 0.3999], ["O", "2i", 0.1477, 0.902, 0.2165], ["O", "2i", 0.1517, 0.1158, 0.6923], ["O", "2i", 0.1875, 0.5155, 0.9152], ["O", "2i", 0.1989, 0.9845, 0.9072], ["O", "2i", 0.2727, 0.4696, 0.6934], ["O", "2i", 0.2856, 0.0613, 0.383], ["O", "2i", 0.3847, 0.2069, 0.7998], ["O", "2i", 0.3926, 0.9294, 0.7212], ["O", "2i", 0.4226, 0.2816, 0.1289], ["O", "2i", 0.4313, 0.5505, 0.249], ["O", "2i", 0.4776, 0.3088, 0.576]], "relaxed_in": "r²SCAN", "starting_structure": "a measured one from the Crystallography Open Database"}, "ground_state": {"method": "r²SCAN", "program": "dft", "energy_above_hull_meV_per_atom": 30, "magnetic_order": "none"}, "notes_on_the_results": {"notes": ["Without the coupling, neither edge is a threefold level that lies clear of the other bands, so no split-off energy is given."]}, "run_times": {"this_property": ["r²SCAN+SOC single point with band energies (52 atoms, 18 k-points, with a search for the band edges over many further k-points): 53 s on 16 vCPUs (AMD EPYC)."]}}